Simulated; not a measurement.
{"formula": "Y3ZnN", "space_group": "Pnma", "property": "optical response and colour of a metal", "method": {"name": "r²SCAN", "program": "dft", "known_error": "In our tests on 21 metals, its reflectance near 633 nm missed the measured one by 4 percentage points in the median, but by 19 to 28 in copper, TiN and AuAl₂, and in an earlier test by 38 in VN."}, "notes": ["The spectrum is that of independent particles, without local fields or spin–orbit coupling. The free electrons' damping isn't calculated, but taken as 0.1 eV. The transitions between bands are smeared by 0.1 eV, and their lifetimes, which would smooth peaks and dips, are left out.", "A reflectance is a flat surface's at normal incidence, and the colour is that of its mirror reflection in daylight. They and ε are means over polarisations. The film is free-standing and has that mean ε, and the sunlight is AM1.5G. The sphere is far smaller than the wavelength, and a value for a range is a mean over photon energy. The dip is the lowest clear local minimum from 390 to 750 nm, and its place is only rough."], "caution": "Some of these results are doubtful; see the notes after them.", "structure": {"cell": {"a": 6.754, "b": 9.478, "c": 6.641}, "sites": [["Y", "4c", 0.0068, 0.25, 0.0819], ["Y", "8d", 0.2365, 0.041, 0.7358], ["Zn", "4c", 0.4854, 0.25, 0.9876], ["N", "4a", 0, 0, 0]], "relaxed_in": "r²SCAN", "starting_structure": "a calculated one from the Alexandria database"}, "values": {"unscreened_plasma_energy_of_free_electrons_eV": null, "polarisation_of_plasmon_and_onset": "none, as they are those of the mean ε", "lowest_plasmon_eV": null, "interband_onset_eV": null, "reflectance_percent": {"450 nm": 44, "550 nm": 43, "633 nm": 44, "650 nm": 44}, "permittivity_at_633_nm": {"ε1": 4.1, "ε2": 14}, "dip_in_reflectance": {"wavelength_nm": 480, "reflectance_percent": 43}, "interband_ε2": {"0.5 eV": 21, "0.75 eV": 23, "1 eV": 22, "1.25 eV": 22, "1.5 eV": 20, "2 eV": 14, "3 eV": 12, "5 eV": 5.5}, "colour_CIELAB": {"L*": 72, "a*": 1, "b*": -1, "C*": 1}, "sunlight_absorbed_by_an_opaque_piece_percent": 53, "daylight_through_a_10_nm_film_percent": 32, "width_of_hyperbolic_range_eV": 0.0, "absorption_of_a_small_sphere_in_water_um2_per_um3": {"400 to 700 nm": 16, "700 to 1350 nm": 5.5}, "mean_interband_ε2_from_800_to_2500_nm": 22}, "ground_state": {"method": "r²SCAN", "program": "dft", "energy_above_hull_meV_per_atom": 0, "magnetic_order": "none"}, "notes_on_the_results": {"notes": ["In this method it is a semimetal, whose few free carriers depend on how the Fermi level is smeared. Their plasma energy comes out about 1.1 eV (1.1 along a, 0.9 along b and 1.3 along c), which is too rough to count as a value, and the plasmon gets none either.", "The mean ε₂ of the transitions between bands is already over 1 at 0.3 eV, the lowest energy that is looked at, so no onset is given.", "At 633 nm, depending on the polarisation, it reflects 41% along a, 43% along b and 48% along c, a contrast of 7 points.", "The absorption of a small sphere of it in water has no strong, clear peak between 0.5 and 5 eV, but rises to 64 μm² per μm³ by 5 eV. The sphere's plasmon needs ε₁ near −3.5 and a small ε₂.", "From 5.24 eV to 6.45 eV, ε₁ is negative for one polarisation and positive for another, and that is the widest of several such stretches. But to count as hyperbolic it has to be larger in size than ε₂ in both, and no such range is 0.05 eV wide. Within that stretch it comes nearest at 5.36 eV, where ε is 0.72 + 5.6i along a, 0.23 + 4.5i along b and −0.50 + 5.3i along c.", "The remaining notes are on the crystal's structure and ground state.", "The ground state's bands, in r²SCAN, touch or overlap only slightly, and that functional can close a real gap."]}, "run_times": {"this_property": ["r²SCAN single point with independent-particle optics (20 atoms, 150 k-points, 181 empty bands): 88 min on 16 vCPUs (AMD EPYC)."]}}